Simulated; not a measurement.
{"subject": "Diffusion of one W adatom on Ru(0001) with a quarter monolayer of I", "series": ["Adatoms on Ru(0001) with a quarter monolayer of I, in which the adatom changes", "W adatoms on Ru(0001), with a quarter monolayer of an adsorbate, in which the adsorbate changes"], "substrate": "The cell has Ru₆₄I₄ and one adatom, in 10.79 × 10.79 Å at 60°, and is 23.8 Å high. It was cut from the hcp crystal (a = 2.697 Å in r²SCAN+rVV10, and r²SCAN+rVV10's c/a of 1.577), with close-packed rows along x, and its lowest 32 atoms are held. The added element's arrangement is a chosen model, p(2×2) and begun in the hcp hollows, and wasn't compared with others, such as mixed, clustered or misfitted ones. The clean slab was relaxed in each semilocal method, also from one random shake, which found nothing lower by over 0.02 eV. The lowest site's slab was also relaxed without its adatom. It ended under that clean slab, by 0.15 eV in r²SCAN+rVV10 (with atoms moved by up to 1.5 Å), 0.25 eV in PBEsol (with atoms moved by up to 1.5 Å) and 0.10 eV in RPBE (with atoms moved by up to 1.5 Å). So there adsorption energies count from that reconstructed layer, which this cell's size may select, and whose arrangement the site may or may not share. The clean surface's other values, the changes from it and the names of places are of the first structure. No other reconstruction was tried, whatever the real face does.", "method": {"r²SCAN+rVV10": "Plane-wave PAW in the DFT code, with a cutoff of 450 eV (the middle of a smooth one), 3 × 3 k-points centred on Γ, Gaussian smearing of 0.15 eV extrapolated to zero, and a dipole correction. Sites and saddles were run without spin, unless a test of each found a lower magnetic state. Each site and saddle is converged to 0.03 eV/Å on DFT's own forces, and each saddle's DFT curvature along its path is negative or nearly zero, unless a doubt says otherwise. Forces had an SCF tolerance of 1e-6 eV an atom, which is looser than the default. Each energy had the default, and the program's search for lower electronic states. In a magnetic slab that search keeps the order of the slab's moments.", "PBEsol": "Converged in the same way at its own lattice constant (-0.2%), with a cutoff of 420 eV. Its points began at r²SCAN+rVV10's, and it had no search of its own for other sites or paths.", "RPBE": "Converged in the same way at its own lattice constant (+1.4%), with a cutoff of 420 eV. Its points began at r²SCAN+rVV10's, and it had no search of its own for other sites or paths.", "search": "The learned potential PET-MAD-S v1.6.0 and then PET-OMAD-S v1.0.0, corrected to this case's 202 r²SCAN+rVV10 points, proposed the structures. From 10 unlike places it found 36 sites and traced 204 paths between sites. Exchange with the surface's atoms isn't covered. Every energy here is DFT's, but which sites a saddle joins, and the stability of each point in other directions, rest on that corrected potential.", "left_out": "The energies have no zero-point or thermal part, and no spin–orbit coupling. The cell is neutral, and the surface has no defects but those named."}, "known_errors": ["No measurement on a strained, capped, alloyed or partly covered metal was compared. Against 87 measured barriers on flat faces, mostly of metals, r²SCAN+rVV10's median error is 26% (0.08 eV), more often too high than too low, which misses our mark of 20%. Between cases that share an adatom or a substrate and differ by over 0.1 eV, it has the right order in 169 of 186 pairs, with a mean error of 47% of the mean difference. The measurements have errors too, and those of different laboratories sometimes differ severalfold. On the 67 that all three have, the median errors are 25% in r²SCAN+rVV10, 26% in PBEsol and 19% in RPBE.", "Against 26 measured adsorption energies of metal atoms, nearly all on metals, r²SCAN+rVV10's median error is 26% (0.53 eV; always guessing the measured median gives 15%), and it binds too strongly in 21. That misses our mark of 10%.", "A harder search from other starts, begun on another potential, was made for 24 random cases of this sort. It changed none of 31 barriers by over 0.03 eV, and 2 more had a value in only one of the searches. Rearranged structures are only met by chance, and it met one over 0.1 eV below the usual search's lowest in 1 of those cases. In one its lowest site was 1.6 eV (20%) higher.", "In 15 random cases on flat metals, two more layers with a finer k-mesh and more vacuum changed barriers by a mean of 0.01 eV (2% of their mean size) and at most 0.03 eV, and adsorption energies by a mean of 0.04 eV (1% or less of their mean size) and at most 0.14 eV. In 1 case the larger cell gave no barrier. In one more the two cells' lowest sites were unlike structures, 2.8 eV apart.", "In 11 random cases on flat metals, a wider cell changed barriers by a mean of 0.01 eV (3% of their mean size) and at most 0.07 eV, and adsorption energies by a mean of 0.04 eV (1% of their mean size) and at most 0.11 eV. In one more the two cells' lowest sites were unlike structures, 1.1 eV apart."], "meanings": "An adsorption energy is from the clean slab and the free atom, and is negative where the atom binds. A barrier for hopping is the highest saddle on the lowest route that was found from the adatom's lowest site to a copy of it, less that site's energy. A structure counts as rearranged, and not as a site, if an atom of the slab has left its place, or if the adatom lies over 2 Å below where it would touch the slab from above (by covalent radii). The capping I isn't counted in that height, so a site may lie between the caps or under them. At a site the I may have moved to the next hollow, but not off the slab.", "doubts": ["Some of these results are doubtful; see the notes after them."], "energies_eV": {"barrier for hopping, in the easiest direction": {"r²SCAN+rVV10": 0.786, "PBEsol": 0.758, "RPBE": 0.728}, "adsorption energy": {"r²SCAN+rVV10": -6.195, "PBEsol": -6.986, "RPBE": -5.645}, "adsorption energy in the rearranged structure": {"r²SCAN+rVV10": -6.331}}, "agreement_between_methods": ["The barrier for hopping spans 0.058 eV among these 3 methods, or 8% of their mean size.", "The adsorption energy spans 1.341 eV among these 3 methods, or 21% of their mean size.", "They agree on the sign of each energy that more than one of them gives."], "routes_in_r²SCAN+rVV10": {"barrier for hopping, in the easiest direction": "Routes of this height span the whole plane. On the corrected potential one of them has 16 moves, of 0.1, 0.2, 0.2, 0.2, 1.7, 0.1, 0.2, 0.2, 0.1, 0.1, 0.1, 0.2, 2.6, 0.2, 0.1 and 0.2 Å, and advances by (2.7, 4.7) Å. A move of under 0.3 Å is the surface's own rearrangement, such as a dimer's flip."}, "sites_and_saddles_in_r²SCAN+rVV10": {"lowest site": {"nearest_neighbours_A": "1 Ru at 2.29, 1 Ru at 2.31, 1 Ru at 2.37", "height_over_the_clean_slab's_outermost_atom_A": -0.54, "most_displaced_atom_of_the_slab": "I, by 1.60 Å, with its neighbours 1 Ru at 2.76, 1 Ru at 2.77, 1 Ru at 2.80, 1 W at 3.39 Å", "adatom's_Bader_charge_e": 0.54, "adatom's_Hirshfeld_moment_muB": 0.0, "atoms_around_the_adatom_A": "W 0.00 0.00 0.00; Ru -1.43 -0.74 -1.63; Ru 1.46 -0.76 -1.63; Ru 0.02 1.72 -1.63; I 0.04 3.33 0.62; Ru 0.02 -3.04 -1.69; Ru 2.72 1.62 -1.72; Ru -2.72 1.64 -1.71; Ru 0.00 0.08 -3.77; I -1.43 -3.84 0.54"}, "saddle of the hop": {"energy_over_the_lowest_site_eV": 0.786, "nearest_neighbours_A": "1 Ru at 2.25, 1 Ru at 2.31, 1 Ru at 2.55", "height_over_the_clean_slab's_outermost_atom_A": -0.5, "most_displaced_atom_of_the_slab": "I, by 1.52 Å, with its neighbours 1 Ru at 2.72, 1 Ru at 2.74, 1 Ru at 2.77 Å", "adatom's_Bader_charge_e": 0.56, "adatom's_Hirshfeld_moment_muB": 0.0, "adatom's_rough_share_of_the_motion_along_the_path": 0.79, "atoms_around_the_adatom_A": "W 0.00 0.00 0.00; Ru 1.43 0.31 -1.71; Ru -1.51 0.31 -1.72; Ru -0.02 -2.02 -1.55; I -2.80 1.26 0.64; Ru -0.04 2.65 -1.71; I -0.01 -3.68 0.56; Ru 2.68 -2.03 -1.76; Ru -2.77 -2.04 -1.77; Ru -0.04 1.10 -3.82; Ru 2.66 2.65 -1.77; Ru -2.73 2.67 -1.74"}, "other site 1": {"energy_over_the_lowest_site_eV": 0.746, "nearest_neighbours_A": "1 Ru at 2.26, 1 Ru at 2.37, 1 Ru at 2.39", "height_over_the_clean_slab's_outermost_atom_A": -0.47, "most_displaced_atom_of_the_slab": "I, by 1.54 Å, with its neighbours 1 Ru at 2.72, 1 Ru at 2.74, 1 Ru at 2.76 Å", "adatom's_Bader_charge_e": 0.61, "adatom's_Hirshfeld_moment_muB": 0.0, "atoms_around_the_adatom_A": "W 0.00 0.00 0.00; Ru -1.31 0.76 -1.68; Ru 1.52 0.72 -1.67; Ru 0.12 -1.71 -1.66; I 2.82 1.49 0.59; I 0.13 -3.24 0.59; Ru 0.08 3.05 -1.78; Ru -2.61 -1.63 -1.77; Ru 2.84 -1.67 -1.80; Ru 0.09 1.47 -3.85; Ru -1.23 -0.85 -3.84; Ru 1.44 -0.86 -3.83"}, "rearranged structure": {"energy_over_the_lowest_site_eV": -0.137, "nearest_neighbours_A": "3 Ru at 2.37, 1 I at 2.65", "height_over_the_clean_slab's_outermost_atom_A": -0.49, "most_displaced_atom_of_the_slab": "I, by 2.16 Å, with its neighbours 1 W at 2.65 Å", "adatom's_Bader_charge_e": 0.82, "adatom's_Hirshfeld_moment_muB": 0.0, "atoms_around_the_adatom_A": "W 0.00 0.00 0.00; Ru -1.44 -0.83 -1.68; Ru 1.45 -0.83 -1.69; Ru 0.01 1.67 -1.69; I 0.01 0.00 2.65; Ru 2.67 1.54 -1.78; Ru 0.03 -3.10 -1.77; Ru -2.67 1.57 -1.77; Ru 0.01 0.01 -3.81"}}, "clean_surface": {"work_function_eV": {"r²SCAN+rVV10": 4.19, "PBEsol": 4.03, "RPBE": 4.05}, "largest_Hirshfeld_moment_of_an_atom_muB": {"r²SCAN+rVV10": 0.2, "PBEsol": 0.0, "RPBE": 0.0}}, "free_atom": {"moment_muB": {"r²SCAN+rVV10": 6.0, "PBEsol": 6.0, "RPBE": 6.0}, "note": "Each is that method's lowest state, while the real atom has 4 unpaired electrons (by ASE's table)."}, "notes_on_the_results": {"doubts": ["The search in r²SCAN+rVV10 stopped at its limit of paths or time, with rival routes untraced, so a barrier may be too high, and the direction that is called the easiest is only the easiest that was found.", "r²SCAN+rVV10 converged on a lower saddle than the one given, which the search's last paths don't include, so it may have missed a lower route.", "r²SCAN+rVV10 converged on a lower minimum than the one given, which the search's last paths don't include, so it may have missed a lower site.", "The search met a structure in which the atom has gone beneath the surface, or displaced or reacted with its atoms, and which is 0.14 eV lower in r²SCAN+rVV10. So any barriers are those of a metastable adatom, and the barrier to that structure, which wasn't calculated, may be lower.", "In r²SCAN+rVV10 a path between sites that is lower than the hop leads down into a rearranged structure, on the corrected potential. It wasn't counted as a hop, so the atom may well sink or react before it hops, and no rates are given.", "At the saddle of the hop an atom far from the adatom has moved by 1.5 Å, so its energy probably depends on the cell's size.", "At the other site 1 an atom far from the adatom has moved by 1.5 Å, so its energy probably depends on the cell's size.", "The clean slab is magnetic in r²SCAN+rVV10 (up to 0.20 μB on an atom), but not in PBEsol and RPBE. That magnetism may be an error of the functional, which its values then carry."]}, "run_times": ["r²SCAN+rVV10 relaxation of a bulk metal in the DFT code (2 atoms): 12 s on 8 vCPUs (AMD EPYC).", "r²SCAN+rVV10 relaxation of a clean slab (68 atoms): 891 s on 16 vCPUs (AMD EPYC).", "search for sites and paths on the learned potential PET-MAD-S v1.6.0 (69 atoms): 822 s on 8 vCPUs (Intel Xeon).", "r²SCAN+rVV10 single points that steer the search in the DFT code, 29 runs (69 atoms): 68 to 1,144 s each on 16 vCPUs (AMD EPYC, AMD EPYC 9755, Intel Xeon, Intel Xeon 6975P-C, Intel Xeon Platinum 8488C).", "search for sites and paths on the learned potential PET-OMAD-S v1.0.0, corrected to the DFT points so far, 11 runs (69 atoms): 2,072 to 14,033 s each on 16 vCPUs (AMD EPYC, Intel Xeon).", "r²SCAN+rVV10 points that settle a minimum, and its search for lower states, in the DFT code, 2 runs (69 atoms): 1,491 to 3,080 s each on 16 vCPUs (Intel Xeon).", "r²SCAN+rVV10 points that settle a saddle, and its search for lower states, in the DFT code, 3 runs (69 atoms): 1,179 to 4,139 s each on 16 vCPUs (AMD EPYC, Intel Xeon).", "r²SCAN+rVV10 single points that steer the search in the DFT code, 14 runs (69 atoms): 13 to 26 s each on one H100.", "r²SCAN+rVV10 points that settle a saddle, and its search for lower states, in the DFT code, 7 runs (69 atoms): 40 to 75 s each on one H100.", "r²SCAN+rVV10 points that settle a minimum, and its search for lower states, in the DFT code, 3 runs (69 atoms): 57 to 72 s each on one H100.", "r²SCAN+rVV10 single point of a clean slab, with the search for lower states, in the DFT code (68 atoms): 1,241 s on 16 vCPUs (AMD EPYC).", "r²SCAN+rVV10 states of a free atom in the DFT code (1 atoms): 31 s on 8 vCPUs (AMD EPYC).", "r²SCAN+rVV10 single points for the adatom's vibrations in the DFT code, 2 runs (69 atoms): 25 to 30 s each on one H100.", "PBEsol relaxation of a bulk metal in the DFT code (2 atoms): 8 s on 8 vCPUs (AMD EPYC).", "PBEsol relaxation of a clean slab, 2 runs (68 atoms): 42 to 332 s each on 16 vCPUs (AMD EPYC).", "PBEsol single point of a clean slab, with the search for lower states, in the DFT code (68 atoms): 314 s on 16 vCPUs (AMD EPYC).", "PBEsol states of a free atom in the DFT code (1 atoms): 13 s on 8 vCPUs (AMD EPYC).", "PBEsol points that settle a minimum, and its search for lower states, in the DFT code (69 atoms): 32 s on one H100.", "PBEsol points that settle a saddle, and its search for lower states, in the DFT code, 2 runs (69 atoms): 31 to 39 s each on one H100.", "RPBE relaxation of a bulk metal in the DFT code (2 atoms): 8 s on 8 vCPUs (AMD EPYC).", "RPBE relaxation of a clean slab, 2 runs (68 atoms): 33 to 477 s each on 16 vCPUs (AMD EPYC).", "RPBE single point of a clean slab, with the search for lower states, in the DFT code (68 atoms): 400 s on 16 vCPUs (AMD EPYC).", "RPBE states of a free atom in the DFT code (1 atoms): 13 s on 8 vCPUs (AMD EPYC).", "RPBE points that settle a minimum, and its search for lower states, in the DFT code (69 atoms): 54 s on one H100.", "RPBE points that settle a saddle, and its search for lower states, in the DFT code, 2 runs (69 atoms): 28 to 47 s each on one H100.", "r²SCAN+rVV10 relaxation of a clean slab (68 atoms): 12 s on one H100.", "r²SCAN+rVV10 single point of a clean slab, with the search for lower states, in the DFT code (68 atoms): 66 s on one H100.", "PBEsol relaxation of a clean slab (68 atoms): 11 s on one H100.", "PBEsol single point of a clean slab, with the search for lower states, in the DFT code (68 atoms): 18 s on one H100.", "RPBE relaxation of a clean slab (68 atoms): 11 s on one H100.", "RPBE single point of a clean slab, with the search for lower states, in the DFT code (68 atoms): 18 s on one H100."]}